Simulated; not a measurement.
{"formula": "CuFeBr3Cl", "space_group": "P1", "property": "magnetic ordering temperature, exchange couplings and magnons", "method": {"name": "r²SCAN+U+rVV10 (U = 2.5 eV on Fe) fit to collinear orders' energies, with a classical Monte Carlo", "program": "The DFT code and UppASD 6.0.2", "known_error": "On oxides and fluorides with a U it was mostly too low, and came within a quarter of the measured ordering temperature for 7 of 9 in our first test but only 1 of 11 in a second, where it gave 0.1 to 2 times the measured one, and it was far too high for a ferromagnetic iodide."}, "notes": ["These values belong to the calculated collinear order, which may well not be the real one, and another order would have others.", "The couplings are from the energies of collinear orders, with the relaxed crystal held. 28 runs were made, in cells of up to 24 atoms. The k-meshes have 16 to 32 points.", "The model leaves out anisotropy, which can hold a collinear order against a small gain.", "The Curie–Weiss temperature is much rougher than an ordering temperature, and can have the wrong sign where couplings compete.", "A coupling's neighbours are the number of such pairs that an atom of its first site has, on average.", "With the same couplings, quantum spins S would have mean-field and Curie–Weiss temperatures (S + 1)/S times as large as these classical ones.", "With a U the couplings and magnons may still be too strong. Classical spins order too low, which can hide that in the temperature.", "The remaining notes are on the crystal's structure and ground state.", "r²SCAN binds monovalent Cu in halides too weakly against divalent Cu and the metal, by 0.3 to 0.5 eV for each Cu atom in our tests against measurement. So it makes the real CuCl, CuBr and CuI unstable, and halides with less Cu too stable.", "In our tests on five chlorides and bromides, the gap in r²SCAN with a U was up to 1.5 eV too narrow.", "r²SCAN+U+rVV10 can choose the wrong magnetic order, or give one to a crystal that really has none."], "caution": "Some of these results are doubtful; see the notes after them.", "structure": {"cell": {"a": 5.509, "b": 5.518, "c": 6.547, "alpha": 114.95, "beta": 114.5, "gamma": 89.82}, "sites": [["Cu", "1a", 0, 0, 0], ["Fe", "1a", 0.7568, 0.242, 0.4866], ["Br", "1a", 0.1343, 0.121, 0.7422], ["Br", "1a", 0.3862, 0.8614, 0.2419], ["Br", "1a", 0.6228, 0.6105, 0.7414], ["Cl", "1a", 0.8712, 0.3559, 0.2438]], "relaxed_in": "r²SCAN+U+rVV10 (U = 2.5 eV on Fe)", "starting_structure": "a calculated one from the Open Quantum Materials Database"}, "values": {"neel_temperature_K": null, "mean_field_temperature_K": null, "curie_weiss_temperature_K": -30, "model_keeps_the_order": false, "magnon_bandwidth_meV": null, "mean_spins_with_what_they_induce_μB": {"Fe": 5.0}, "chief_couplings": [{"pair": "Fe–Fe", "distance_Å": 5.51, "neighbours": 2, "spins": "parallel", "J_meV": 0.37}, {"pair": "Fe–Fe", "distance_Å": 5.51, "neighbours": 2, "spins": "parallel", "J_meV": 0.3}, {"pair": "Fe–Fe", "distance_Å": 6.55, "neighbours": 2, "spins": "opposed", "J_meV": -0.77}, {"pair": "Fe–Fe", "distance_Å": 6.55, "neighbours": 2, "spins": "opposed", "J_meV": -0.73}, {"pair": "Fe–Fe", "distance_Å": 6.59, "neighbours": 2, "spins": "opposed", "J_meV": -1.0}, {"pair": "Fe–Fe", "distance_Å": 6.59, "neighbours": 2, "spins": "opposed", "J_meV": -0.49}, {"pair": "Fe–Fe", "distance_Å": 7.78, "neighbours": 2, "spins": "parallel", "J_meV": -1.1}, {"pair": "Fe–Fe", "distance_Å": 7.81, "neighbours": 2, "spins": "parallel", "J_meV": -0.51}]}, "ground_state": {"method": "r²SCAN+U+rVV10", "program": "dft", "energy_above_hull_meV_per_atom": 82, "magnetic_order": "antiferromagnetic"}, "notes_on_the_results": {"notes": ["They are fitted to E = −Σ J e·e over pairs of unit vectors, so a positive J favours parallel spins. There are 8 couplings, out to 7.8 Å, which take in those of longer bonds. The fit misses the energies by 0.05 meV per spin, where those energies span 6.0 meV per spin.", "All of one atom's couplings add up to: Fe +4.08 meV. In such a sum each counts as positive where it favours this order. In the model, parallel spins lie 6.0 meV per spin above this order, with the structure held.", "Cooled in UppASD, the model ends in a spiral or canted state, 0.74 meV per spin below this order. That gain is 26.5% of the cooled state's energy. In that state the Fe–Fe pairs at 6.55 Å that are opposed in this order have a mean cosine of −0.65, and the Fe–Fe pairs at 7.78 Å that are parallel in this order have a mean cosine of −0.71.", "In a classical Monte Carlo (UppASD) the cooled state orders at 13 K, against 21 K in mean field. Since that state isn't the collinear order that was calculated, neither of its temperatures is given as a value."]}, "run_times": {"this_property": ["r²SCAN+U+rVV10 single point, 28 runs (spin-polarised): from 6 s (12 atoms, 32 k-points) to 48 s (24 atoms, 16 k-points) on 16 vCPUs, summing to 11 min.", "UppASD, classical Heisenberg Monte Carlo temperature scan with the model's ground state (2 spins and 16 couplings per cell, supercells of some thousands of spins): 21 s on 16 vCPUs (AMD EPYC).", "Together these used 2.9 vCPU-hours."]}}